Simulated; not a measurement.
{"formula": "La3Te4", "space_group": "I-43d", "property": "relaxed structure and ground state", "method": {"name": "RPBE", "program": "dft", "in_general": "The crystal is relaxed with density functional theory in a plane-wave PAW code, using RPBE, a GGA functional, with spin. DFT starts from a learned potential's guess (PET-MAD or PET-OMat) where that lies near the starting structure, and from the starting structure too where the guess goes far. A few collinear magnetic orders are tried wherever a moment survives, and the relaxation keeps the starting symmetry unless such an order lowers it. All this is at 0 K, for perfectly ordered crystals, without zero-point energy, spin–orbit coupling, a Hubbard U or long-range dispersion forces."}, "structure": {"cell": {"a": 9.794}, "sites": [["La", "12a", 0.375, 0, 0.25], ["Te", "16c", 0.0752, 0.0752, 0.0752]], "relaxed_in": "RPBE", "starting_structure": "a measured one from the Crystallography Open Database", "before_relaxation": {"space_group": "I-43d", "cell": {"a": 9.619}, "sites": [["La", "12a", 0.375, 0, 0.25], ["Te", "16c", 0.083, 0.083, 0.083]]}}, "values": {"volume_Å3_per_atom": 33.56, "density_g_per_cm3": 6.55, "formation_energy_eV_per_atom": -1.568, "band_gap_eV": 0.0, "magnetic_order": "none"}, "measured": ["Measured at an unlisted temperature: a = 9.619 Å (Inorganic Materials (USSR) 1, 943, 1965; COD 1537887). The relaxed volume is 5.6% larger. In the measured cell, the relaxed fractional coordinates put every atom within 0.13 Å of its measured place."], "notes_on_the_results": {"notes": ["Relaxed La₃Te₄: space group I-43d, 14 atoms in the primitive cell, 33.56 Å³ per atom, 6.55 g/cm³", "Neighbours: La has 8 Te (4 at 3.31 and 4 at 3.48 Å). Te has 6 La (3 at 3.31 and 3 at 3.48 Å).", "DFT ends in this structure both from the starting structure and from a learned potential's guess.", "Formation energy: −1.568 eV per atom, from double hcp La (space group P6_3/mmc) and trigonal Te (space group P3_121).", "Magnetism: no moments. No lower state came from starting with parallel or opposed spins.", "Band gap (RPBE): none, so it is a metal. The density of states at the Fermi level, averaged over about 0.1 eV, is 1.05 per eV per atom."]}, "run_times": {"this_calculation": ["RPBE single point, 10 runs (14 atoms): from 13 s (128 k-points, light settings) to 99 s (5×5×5 k-mesh, spin-polarised, light settings) on 4 vCPUs, summing to 6.8 min.", "RPBE single point, 3 runs (spin-polarised, light settings): from 52 s (14 atoms, 5×5×5 k-mesh) to 2.4 min (28 atoms, 64 k-points) on 16 vCPUs, summing to 4.5 min.", "RPBE relaxation, 2 runs (14 atoms): 33 s (32 k-points, 4 steps) and 72 s (5×5×5 k-mesh, 5 steps) on 4 vCPUs (AMD EPYC).", "RPBE single point with band energies, 2 runs (14 atoms, 5×5×5 k-mesh, bands at 29 k-points): 47 to 86 s each on 4 vCPUs.", "Together these used 1.9 vCPU-hours."]}}